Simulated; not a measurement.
{"material": "amorphous Si₄₆N₂₈H₁₄B₁₂ at 2.479 g/cm³", "family": "covalent amorphous films", "design": {"base": "Si", "second": "H", "second_percent": 14, "third": "B", "third_percent": 12, "fourth": "N", "fourth_percent": 28, "packing": 96}, "nominal_atomic_percent": {"B": 12.0, "H": 14.0, "N": 28.0, "Si": 46.0}, "method": "One cell of this glass, which learned potentials quenched from the melt and DFT then relaxed. One cell's values scatter about the glass's. Springs hindered gas molecules from forming while it was hot, and where there is Si they also hinder any O from bonding to C or H. The density is an input. So fast a quench leaves far more dangling bonds than a real film has, and the composition may really crystallise or unmix. VASP then calculated the cells in r²SCAN+rVV10 at one k-point, without spin. A cell counts as relaxed if no force is over 0.15 eV/Å. A learned potential proposes how the ions follow a strain or a field, and directions in which it slides are pinned. That can leave one cell's modulus a fifth too high. The moduli are Voigt's averages, an upper bound. Neighbours are counted within 0.4 Å of the sum of their covalent radii but not across four-membered rings, and their means are over the atoms other than hydrogen. The mean bond length averages each kind of bond's median, and leaves out bonds to hydrogen. The formation energy is from the elements' crystals and molecules, whose runs had their own cutoff and k-meshes, with no correction. The electrons' responses are plain r²SCAN's. The spectrum is of independent electrons on a finer mesh, with the empty bands raised by HSE06's shift. The index is at 633 nm, from ε∞ in a finite field, with that spectrum's dispersion. A defect's absorption can pull a cell's index below √ε∞.", "check_against_measurements": {"summary": "Against measurements on deposited films, at their measured densities, this method's mean error, and its root-mean-square error in a change, were: Young's modulus 15% high and 31% (9 cases, and 4 with no value); index 31% high and 76% (10 cases, and 7 with no value); dielectric constant κ 4% low and 23% (13 cases, and 1 with no value). Over amorphous materials of all sorts, they were 1% high and 2% for 50 bond lengths, and 1% high and 13% for 53 coordination numbers. The index did no better than predicting no change. No formation energy or thermal conductivity was compared.", "properties": {"Young's modulus": {"bar": "missed, with an error in a change of 31%, against a bar of 22% and 143% for predicting no change", "least_change_taken_as_resolved": "37%"}, "dielectric constant κ": {"bar": "missed, with an error in a change of 23%, against a bar of 15% and 40% for predicting no change", "least_change_taken_as_resolved": "27%"}, "mean bond length": {"bar": "missed, with an error in a change of 2.7% among films, against a bar of 2% and 22% for predicting no change", "least_change_taken_as_resolved": "4%"}, "mean coordination number": {"bar": "missed, with an error in a change of 13% (15% among films), against a bar of 10% and 69% for predicting no change", "least_change_taken_as_resolved": "17%"}}, "failed": {"refractive index": "an error in a change of 76%, against a bar of 3.5% and 18% for predicting no change"}}, "atoms_in_the_cell": {"B": 13, "H": 16, "N": 31, "Si": 51}, "density_g_per_cm3": 2.479, "youngs_modulus_gpa": 144.634, "mean_coordination": 3.611, "mean_bond_length_angstrom": 1.921, "formation_energy_ev_per_atom": -0.378, "pressure_gpa": 4.119, "bulk_modulus_gpa": 110.409, "shear_modulus_gpa": 56.424, "electronic_dielectric_constant": 9.102, "hse06_gap_between_levels_at_gamma_ev": 0.83, "failures": [], "structure_from_the_learned_potential": {"cubic_cell_side_angstrom": 11.066, "positions_angstrom": {"B": [[9.653, 5.721, 2.189], [0.872, 7.857, 7.691], [0.259, 0.175, 0.849], [0.535, 6.879, 3.52], [9.973, 6.998, 10.075], [1.66, 2.327, 10.914], [8.949, 9.147, 9.506], [3.994, 1.83, 2.251], [0.956, 9.809, 7.725], [4.913, 3.463, 10.0], [1.032, 6.024, 4.901], [4.652, 0.341, 1.327], [8.001, 2.834, 0.426]], "H": [[7.47, 2.861, 8.565], [2.908, 5.502, 7.203], [6.086, 3.26, 10.179], [3.582, 1.148, 1.283], [4.205, 11.031, 0.203], [7.192, 6.165, 1.655], [9.54, 8.965, 1.413], [6.466, 5.858, 3.504], [10.633, 1.148, 0.973], [8.807, 6.519, 2.597], [1.224, 4.832, 4.747], [4.252, 2.451, 10.074], [2.356, 1.354, 10.988], [6.76, 1.777, 2.478], [3.592, 1.464, 7.694], [3.644, 7.428, 8.591]], "N": [[0.407, 6.548, 7.776], [1.498, 8.808, 8.774], [11.045, 6.278, 2.31], [9.044, 3.622, 10.878], [4.913, 7.06, 1.043], [2.132, 4.92, 9.536], [8.729, 6.353, 10.116], [7.098, 5.387, 0.991], [0.421, 10.696, 10.592], [7.628, 10.593, 1.923], [0.728, 8.86, 6.653], [4.675, 4.26, 8.734], [7.243, 8.241, 0.365], [0.948, 8.382, 0.732], [0.779, 8.332, 3.529], [7.587, 1.532, 0.108], [2.407, 6.172, 0.973], [0.032, 6.168, 10.518], [10.521, 4.187, 8.561], [9.534, 1.453, 9.188], [10.148, 8.388, 9.77], [0.613, 2.274, 9.985], [3.141, 8.769, 2.235], [7.904, 8.513, 8.725], [3.489, 6.302, 3.502], [1.854, 3.439, 0.757], [6.019, 6.406, 9.659], [0.722, 0.108, 7.943], [0.918, 10.801, 2.028], [4.456, 4.436, 0.238], [8.695, 10.289, 10.348]], "Si": [[4.078, 1.205, 4.129], [6.48, 8.21, 5.945], [7.226, 5.336, 4.682], [4.82, 3.578, 1.919], [5.151, 6.331, 6.146], [8.279, 0.025, 3.461], [0.893, 1.196, 6.549], [7.104, 3.785, 1.93], [9.217, 9.449, 4.815], [2.704, 2.509, 7.092], [4.603, 9.742, 2.422], [5.798, 5.427, 8.202], [7.398, 7.388, 9.896], [5.566, 5.795, 0.137], [10.116, 3.0, 9.709], [8.057, 0.7, 9.745], [8.919, 4.13, 3.338], [0.873, 1.105, 3.181], [6.964, 9.602, 7.732], [8.329, 9.523, 0.803], [2.221, 2.893, 2.395], [3.385, 8.865, 8.332], [3.086, 4.435, 8.198], [5.986, 0.497, 8.54], [0.789, 6.675, 0.89], [8.418, 10.993, 6.424], [0.055, 0.766, 9.383], [7.418, 3.916, 7.517], [9.748, 1.903, 3.714], [2.96, 6.834, 5.106], [3.417, 9.143, 5.841], [6.697, 0.783, 5.03], [9.674, 4.103, 7.02], [1.466, 9.168, 2.171], [3.466, 4.556, 3.536], [8.587, 7.239, 5.489], [4.059, 3.213, 5.331], [0.446, 9.32, 4.937], [8.856, 5.258, 0.395], [6.607, 0.809, 1.343], [0.557, 5.405, 9.074], [0.581, 9.048, 10.312], [5.348, 9.891, 4.69], [9.822, 1.894, 6.053], [3.483, 7.077, 1.978], [2.694, 4.763, 0.09], [2.035, 0.02, 4.935], [5.591, 8.615, 0.693], [10.621, 6.088, 6.237], [4.894, 9.995, 9.807], [6.374, 3.18, 5.56]]}}, "structure_relaxed_by_dft": {"cubic_cell_side_angstrom": 11.066, "positions_angstrom": {"B": [[9.697, 5.72, 2.145], [0.853, 7.878, 7.693], [0.213, 0.166, 0.823], [0.531, 6.85, 3.518], [9.971, 7.006, 10.04], [1.682, 2.326, 10.861], [8.954, 9.156, 9.467], [3.981, 1.807, 2.245], [0.985, 9.833, 7.719], [4.976, 3.526, 9.982], [0.96, 5.966, 4.901], [4.638, 0.345, 1.346], [7.957, 2.828, 0.375]], "H": [[7.359, 2.935, 8.601], [2.877, 5.53, 7.214], [6.17, 3.461, 10.158], [3.459, 1.074, 1.35], [4.13, 11.016, 0.203], [7.193, 6.102, 1.697], [9.588, 8.99, 1.41], [6.564, 5.821, 3.557], [10.528, 1.1, 0.955], [8.851, 6.459, 2.68], [1.148, 4.773, 4.713], [4.429, 2.445, 10.06], [2.427, 1.384, 10.86], [6.769, 1.78, 2.457], [3.606, 1.467, 7.69], [3.512, 7.324, 9.005]], "N": [[0.41, 6.561, 7.781], [1.497, 8.822, 8.786], [0.008, 6.285, 2.281], [9.003, 3.627, 10.843], [4.958, 7.031, 1.105], [2.115, 4.902, 9.544], [8.736, 6.346, 10.084], [7.116, 5.356, 0.991], [0.404, 10.702, 10.572], [7.615, 10.604, 1.866], [0.732, 8.885, 6.657], [4.655, 4.327, 8.733], [7.277, 8.242, 0.379], [0.962, 8.401, 0.724], [0.838, 8.302, 3.541], [7.529, 1.533, 0.034], [2.43, 6.184, 0.943], [0.038, 6.201, 10.502], [10.521, 4.195, 8.56], [9.51, 1.459, 9.152], [10.141, 8.394, 9.74], [0.592, 2.277, 9.991], [3.149, 8.774, 2.221], [7.886, 8.509, 8.717], [3.449, 6.286, 3.502], [1.891, 3.41, 0.743], [6.011, 6.444, 9.696], [0.749, 0.131, 7.934], [0.88, 10.816, 2.011], [4.463, 4.429, 0.234], [8.682, 10.285, 10.314]], "Si": [[4.004, 1.2, 4.14], [6.57, 8.22, 5.883], [7.51, 5.207, 4.545], [4.817, 3.574, 1.906], [4.978, 6.567, 6.257], [8.211, 11.045, 3.437], [0.91, 1.25, 6.557], [7.1, 3.718, 1.905], [9.29, 9.481, 4.759], [2.73, 2.532, 7.096], [4.598, 9.747, 2.436], [5.756, 5.528, 8.218], [7.409, 7.394, 9.908], [5.588, 5.78, 0.162], [10.097, 3.003, 9.7], [8.026, 0.684, 9.692], [9.01, 4.055, 3.211], [0.76, 1.146, 3.137], [6.996, 9.617, 7.692], [8.371, 9.531, 0.783], [2.183, 2.869, 2.389], [3.368, 8.729, 8.543], [3.063, 4.443, 8.2], [5.939, 0.44, 8.525], [0.809, 6.697, 0.868], [8.471, 11.009, 6.407], [0.038, 0.772, 9.364], [7.378, 3.985, 7.546], [9.661, 1.853, 3.722], [2.83, 6.792, 5.075], [3.694, 8.752, 6.132], [6.733, 0.855, 5.056], [9.631, 4.113, 7.042], [1.468, 9.185, 2.164], [3.446, 4.536, 3.495], [8.653, 7.23, 5.447], [4.081, 3.24, 5.322], [0.545, 9.319, 4.93], [8.863, 5.269, 0.38], [6.587, 0.831, 1.298], [0.551, 5.41, 9.076], [0.557, 9.055, 10.31], [5.295, 9.914, 4.727], [9.82, 1.916, 6.069], [3.493, 7.071, 1.978], [2.703, 4.757, 0.087], [1.951, 0.141, 4.854], [5.641, 8.585, 0.775], [10.61, 6.08, 6.261], [4.897, 9.999, 9.951], [6.399, 3.287, 5.561]]}}, "run_times": ["melt and quenches on learned NEPs in LAMMPS, and an anneal on PET-MAD-S 1.6, 6 runs (108 to 111 atoms): 6,498 to 12,771 s each on 4 vCPUs (AMD EPYC).", "r²SCAN+rVV10 relaxation in VASP, 6 runs (108 to 111 atoms): 501 to 1,125 s each on 16 vCPUs (AMD EPYC).", "r²SCAN response to a field in VASP, 4 runs (108 to 111 atoms): 1,721 to 3,663 s each on 16 vCPUs (AMD EPYC).", "r²SCAN+rVV10 force constants in VASP, 3 runs (108 to 111 atoms): 567 to 1,353 s each on 16 vCPUs (AMD EPYC, Intel Xeon).", "r²SCAN+rVV10 elastic constants in VASP, 6 runs (108 to 111 atoms): 876 to 2,805 s each on 16 vCPUs (AMD EPYC, Intel Xeon).", "HSE06 levels in VASP, 4 runs (108 to 111 atoms): 67 to 151 s each on 16 vCPUs (AMD EPYC, Intel Xeon).", "r²SCAN optical spectrum in VASP, 4 runs (108 to 111 atoms): 343 to 633 s each on 16 vCPUs (AMD EPYC).", "r²SCAN+rVV10 force constants in VASP, with no result: 398 s on 16 vCPUs (AMD EPYC)."]}